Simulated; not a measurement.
{"formula": "SnCN2", "space_group": "P6_3/mmc", "property": "phonon spectrum", "method": {"name": "harmonic phonons by finite displacements in r²SCAN", "program": "Our DFT code for the forces and phonopy 4.13 for the interpolation, with our own scripts for the force constants and sums", "known_error": "In our tests of r²SCAN, 11 of 136 crystals with a measured structure had an imaginary mode, and in 7 crystals whose lowest mode was at 20i to 73i cm⁻¹, VASP's lay within 9 cm⁻¹ of it."}, "notes": ["The force constants are from frozen waves at 4 distinct wavevectors, on a superlattice that is at least 7 Å across.", "The electrons are smeared by 0.15 eV, which weakens any anomaly that comes from the Fermi surface.", "The zone's boundary is listed only where a wave doubles the cell.", "In a metal an imaginary mode can depend on the functional: in our test on a compound without moments, one of about 70i cm⁻¹ in r²SCAN was a real 75 in PBEsol.", "The k-points can move a metal's low modes far: in our tests a denser mesh raised one by half in one metal, and made a large imaginary one real in another.", "The dispersion's lines are in the reciprocal axes of the conventional cell, and run from Γ up to the wave that doubles the primitive cell. A point with * is interpolated, which is least sure for the lowest branches, and can make a real mode imaginary. On a superlattice under 10 Å across, a low mode with * can be off by half or more, as one was in our test of HfVGe.", "A negative frequency is an imaginary one.", "The values leave out spin–orbit coupling."], "caution": "Some of these results are doubtful; see the notes after them.", "structure": {"cell": {"a": 3.895, "c": 10.003}, "sites": [["Sn", "2a", 0, 0, 0], ["C", "2c", "1/3", "2/3", 0.25], ["N", "4f", "1/3", "2/3", 0.127]], "relaxed_in": "r²SCAN", "starting_structure": "a calculated one from the Materials Project"}, "values": {"has_imaginary_modes": true, "most_imaginary_frequency_cm-1": -284, "most_imaginary_at": "M", "highest_frequency_cm-1": 2156, "optical_frequencies_at_gamma_cm-1": [-80, -80, -67, -67, 61, 61, 144, 153, 176, 176, 185, 185, 235, 626, 626, 628, 628, 1280, 1284, 1866, 2138], "frequencies_at_zone_boundary_cm-1": {"M": [-284, -191, -187, -157, -16, 64, 68, 68, 81, 118, 162, 178, 188, 221, 242, 293, 625, 627, 628, 629, 1279, 1281, 1894, 1982], "L": [-222, -222, -173, -173, 65, 65, 72, 72, 138, 138, 152, 152, 201, 201, 273, 273, 627, 627, 628, 628, 1279, 1279, 1956, 1956], "A": [-73, -73, -73, -73, 37, 37, 37, 37, 92, 92, 181, 181, 181, 181, 242, 242, 627, 627, 627, 627, 1282, 1282, 2118, 2118]}, "dispersion_cm-1": {"(ζ, 0, 0)": {"ζ = 0": [-80, -80, -67, -67, 0, 0, 0, 61, 61, 144, 153, 176, 176, 185, 185, 235, 626, 626, 628, 628, 1280, 1284, 1866, 2138], "ζ = 1/8*": [-65, -46, -44, -32, 42, 51, 54, 73, 87, 137, 155, 158, 159, 161, 168, 220, 626, 627, 627, 628, 1280, 1284, 1878, 2108], "ζ = 1/4*": [-168, -96, -80, -68, 55, 78, 89, 96, 107, 119, 123, 157, 160, 178, 187, 216, 626, 627, 628, 628, 1280, 1282, 1906, 2038], "ζ = 3/8*": [-255, -166, -162, -133, 64, 67, 69, 83, 92, 116, 150, 163, 185, 205, 224, 272, 625, 627, 628, 629, 1280, 1281, 1911, 1985], "ζ = 1/2": [-284, -191, -187, -157, -16, 64, 68, 68, 81, 118, 162, 178, 188, 221, 242, 293, 625, 627, 628, 629, 1279, 1281, 1894, 1982]}, "(ζ, ζ, 0)": {"ζ = 0": [-80, -80, -67, -67, 0, 0, 0, 61, 61, 144, 153, 176, 176, 185, 185, 235, 626, 626, 628, 628, 1280, 1284, 1866, 2138], "ζ = 1/6*": [-155, -128, -79, -56, -16, 61, 72, 96, 112, 126, 143, 162, 163, 164, 188, 204, 626, 627, 628, 628, 1280, 1281, 1916, 2011], "ζ = 1/4*": [-193, -156, -118, -90, 34, 71, 75, 90, 113, 120, 143, 151, 155, 182, 182, 220, 626, 627, 628, 629, 1280, 1280, 1937, 1940], "ζ = 1/3*": [-153, -98, -98, -81, 37, 37, 75, 76, 125, 125, 142, 142, 145, 145, 151, 186, 626, 628, 628, 629, 1280, 1280, 1930, 1930], "ζ = 1/2": [-284, -191, -187, -157, -16, 64, 68, 68, 81, 118, 162, 178, 188, 221, 242, 293, 625, 627, 628, 629, 1279, 1281, 1894, 1982]}, "(0, 0, ζ)": {"ζ = 0": [-80, -80, -67, -67, 0, 0, 0, 61, 61, 144, 153, 176, 176, 185, 185, 235, 626, 626, 628, 628, 1280, 1284, 1866, 2138], "ζ = 1/8*": [-80, -80, -67, -67, 8, 8, 27, 59, 59, 138, 168, 177, 177, 185, 185, 239, 626, 626, 627, 627, 1279, 1282, 1896, 2145], "ζ = 1/4*": [-78, -78, -68, -68, 17, 17, 52, 54, 54, 124, 178, 178, 184, 184, 198, 246, 626, 626, 627, 627, 1279, 1280, 1969, 2156], "ζ = 3/8*": [-75, -75, -70, -70, 27, 27, 47, 47, 74, 108, 179, 179, 183, 183, 225, 248, 627, 627, 627, 627, 1281, 1281, 2052, 2152], "ζ = 1/2": [-73, -73, -73, -73, 37, 37, 37, 37, 92, 92, 181, 181, 181, 181, 242, 242, 627, 627, 627, 627, 1282, 1282, 2118, 2118]}}, "density_of_states": {"bin_width_cm-1": 200, "percent_of_modes": [43, 7, 0, 17, 0, 0, 8, 0, 0, 6, 2], "percent_imaginary": 16.4}, "mean_frequency_cm-1": null, "zero_point_energy_meV_per_atom": null, "vibrational_entropy_J_per_K_mol_atoms": null, "isochoric_heat_capacity_J_per_K_mol_atoms": null}, "ground_state": {"method": "r²SCAN", "program": "our DFT code", "energy_above_hull_meV_per_atom": 277, "magnetic_order": "none"}, "notes_on_the_results": {"notes": ["The imaginary modes weren't calculated again with more k-points, although too few can make one where the bands are steep.", "There are imaginary modes at 4 of the 4 wavevectors that were calculated. The lowest calculated mode is 284i cm⁻¹ at M. It has 95% of its kinetic energy on N, and moves the atoms mostly perpendicular to c. N moves furthest. So the crystal, as calculated, would distort at 0 K.", "The sums over the modes don't count as values, since they need every mode to be real. With every imaginary mode, which is 16.4% of all, taken as a real one of the same size, the sums over the zone give a mean frequency of 464 cm⁻¹, a zero-point energy of 86.3 meV per atom, and at 298 K an entropy of 27.2 and a heat capacity of 18.2 J/(K·mol of atoms). The lowest gap in the spectrum runs from 293 to 625 cm⁻¹.", "It's calculated as a metal, without LO–TO splitting, so if the real crystal has a gap, the top of each band of modes may be too low.", "The remaining notes are on the crystal's structure and ground state.", "Another structure of this formula, one from the Materials Project in space group R-3m, lies 19 meV per atom below the crystal.", "The ground state's bands, in r²SCAN, touch or overlap only slightly, and that functional can close a real gap."]}, "run_times": {"this_property": ["Our DFT code, r²SCAN single point (8 atoms, 1,152 k-points): 17 s on 4 vCPUs (AMD EPYC).", "Our DFT code, r²SCAN single point, 17 runs: from 19 s (8 atoms, 1,152 k-points) to 41 s (16 atoms, 576 k-points) on 16 vCPUs (AMD EPYC), summing to 8.6 min.", "phonopy, phonon spectrum and thermal properties from given force constants (8 atoms): 2 s on 4 vCPUs (AMD EPYC).", "phonopy, phonon density of states from given force constants (8 atoms): 2 s on 4 vCPUs (AMD EPYC).", "phonopy, phonon dispersion from given force constants (8 atoms): 1 s on 4 vCPUs (AMD EPYC).", "Together these used 2.3 vCPU-hours."]}}